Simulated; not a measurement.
{"formula": "C12H22Se2Si2", "space_group": "P-1", "property": "Bader charges", "method": {"name": "r²SCAN+rVV10, with Bader's analysis of the density", "program": "our DFT code", "known_error": "In our tests on over 100 crystals, our DFT code's and VASP's mean charges of an element differed by 0.01 e in the median, and by about 0.3 e at most, in perchlorates, where our DFT code's match a calculation with all the electrons."}, "notes": ["Sites are numbered by element in the order of the structure's list, and are given only where an element's atoms differ by 0.05 e or more.", "A Bader charge is not an oxidation state: in a salt it's usually smaller, and in an alloy it also counts how the atoms share the space.", "Our own script averages the atoms' charges, and gives any maximum of the density on a bond between two like atoms of a non-metal or metalloid to those atoms.", "The remaining notes are on the crystal's structure and ground state.", "In a crystal of molecules, the gap in r²SCAN+rVV10 was typically 35 to 45% narrower than by G₀W₀ in our tests."], "structure": {"cell": {"a": 5.998, "b": 7.051, "c": 10.027, "alpha": 71.2, "beta": 89.48, "gamma": 87.28}, "sites": [["Si", "2i", 0.1323, 0.1717, 0.2158], ["C", "2i", 0.0965, 0.491, 0.3746], ["C", "2i", 0.1218, 0.4316, 0.6254], ["C", "2i", 0.1782, 0.8292, 0.7842], ["C", "2i", 0.2173, 0.4221, 0.5006], ["C", "2i", 0.2468, 0.125, 0.0554], ["C", "2i", 0.2521, -0.0077, 0.3821], ["H", "2i", 0.2312, 0.98, 0.7731], ["H", "2i", 0.1626, 0.2273, 0.9617], ["H", "2i", 0.2186, 0.3798, 0.7223], ["H", "2i", 0.2453, 0.7264, 0.8835], ["H", "2i", 0.2517, 0.7836, 0.6986], ["H", "2i", 0.2019, 0.0383, 0.4725], ["H", "2i", 0.1925, 0.8421, 0.3993], ["H", "2i", 0.2155, -0.0288, 0.0602], ["H", "2i", 0.3871, 0.3618, 0.5011], ["H", "2i", 0.4262, 0.1441, 0.0448], ["H", "2i", 0.4341, -0.0152, 0.3787], ["Se", "2i", 0.2368, 0.4901, 0.2009]], "relaxed_in": "r²SCAN+rVV10", "starting_structure": "a measured one from the Crystallography Open Database"}, "values": {"mean_charges_e": {"Si": 2.81, "C": -0.45, "H": 0.04, "Se": -0.51}, "charges_of_unlike_sites_e": {"C1": -0.22, "C2": -0.02, "C3": -0.81, "C4": -0.03, "C5": -0.82, "C6": -0.81}, "mean_basin_volumes_Å3": {"Si": 5.2, "C": 12.7, "H": 7.0, "Se": 37.2}}, "ground_state": {"method": "r²SCAN+rVV10", "program": "our DFT code", "energy_above_hull_meV_per_atom": 96, "magnetic_order": "none"}, "notes_on_the_results": {"notes": ["The basins leave out 2% of the cell, where the density is under 0.001 electrons per bohr³.", "The remaining notes are on the crystal's structure and ground state.", "Its volume ends 6% smaller than in the measured structure from which it began. The calculation leaves out thermal and zero-point expansion."]}, "run_times": {"this_property": ["Our DFT code, r²SCAN+rVV10 single point with Bader charges (38 atoms, 120 k-points): 18 s on 16 vCPUs (AMD EPYC)."]}}